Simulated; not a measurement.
{"formula": "C16H12Cu2HgI4N2S", "space_group": "C2/c", "property": "spin–orbit splittings at the band edges", "method": {"name": "r²SCAN with spin–orbit coupling", "program": "dft", "known_error": "In our tests on 11 semiconductors with no atom heavier than tellurium, r²SCAN's split-off energies were typically 5% under the measured ones (in Carrier and Wei, arXiv:cond-mat/0403409), while its gaps are usually too narrow, and its spin splittings have had only one test against measurement (Sakano et al., arXiv:1205.3005)."}, "notes": ["The bands, and so the gap, were made self-consistent with spin–orbit coupling, with no atom moved.", "The crystal has an inversion, which with time reversal keeps every level twofold, so no band's spins are split.", "The remaining notes are on the crystal's structure and ground state.", "r²SCAN binds monovalent Cu in halides too weakly against divalent Cu and the metal, by 0.3 to 0.5 eV for each Cu atom in our tests against measurement. So it makes the real CuCl, CuBr and CuI unstable, and halides with less Cu too stable.", "r²SCAN+rVV10 puts Cu's and Ag's filled d levels too high, so such a compound's gap is typically 0.6 to 1.1 eV too narrow, and can close."], "values": {"r²SCAN_gap_without_the_coupling_eV": 1.53, "r²SCAN_gap_with_the_coupling_eV": 1.53, "valence_top_at": "Γ", "conduction_bottom_at": "Γ", "valence_spin_splitting_meV": 0, "valence_spin_splitting_coefficient_α_eV_Å": 0, "conduction_spin_splitting_meV": 0, "conduction_spin_splitting_coefficient_α_eV_Å": 0}, "structure": {"cell": {"a": 9.789, "b": 14.061, "c": 16.13, "beta": 95.59}, "sites": [["N", "8f", 0.23, 0.2276, 0.3105], ["H", "8f", 0.0619, 0.1817, 0.0915], ["H", "8f", 0.0763, 0.0022, 0.8437], ["H", "8f", 0.1, 0.0125, 0.1958], ["H", "8f", 0.1374, 0.1127, 0.963], ["H", "8f", 0.1412, 0.3791, 0.5033], ["H", "8f", 0.2178, 0.4419, 0.3727], ["Cu", "8f", 0.1948, 0.2088, 0.7774], ["Hg", "4e", 0, 0.5392, 0.25], ["C", "8f", 0.0128, 0.1539, 0.4563], ["C", "8f", 0.023, 0.0375, 0.6681], ["C", "8f", 0.0288, 0.1161, 0.9711], ["C", "8f", 0.0676, 0.0811, 0.5909], ["C", "8f", 0.1528, 0.1552, 0.4447], ["C", "8f", 0.1953, 0.1938, 0.3704], ["C", "8f", 0.207, 0.0844, 0.5791], ["C", "8f", 0.2507, 0.1198, 0.5062], ["S", "4e", 0, 0.8742, 0.25], ["I", "8f", 0.1248, 0.3434, 0.8783], ["I", "8f", 0.1297, 0.4104, 0.1445]], "relaxed_in": "r²SCAN+rVV10", "starting_structure": "a measured one from the Crystallography Open Database"}, "ground_state": {"method": "r²SCAN+rVV10", "program": "dft", "energy_above_hull_meV_per_atom": 214, "magnetic_order": "none"}, "notes_on_the_results": {"notes": ["Without the coupling, neither edge is a threefold level that lies clear of the other bands, so no split-off energy is given."]}, "run_times": {"this_property": ["r²SCAN single point, 2 runs (76 atoms): 17 s (12 k-points) and 29 s (45 k-points) on 16 vCPUs (Intel Xeon).", "r²SCAN single point with band energies, 2 runs (76 atoms, 12 k-points): 16 s (bands at 22 k-points) and 63 s (bands at 29 k-points) on 16 vCPUs.", "r²SCAN+SOC single point with band energies (76 atoms, 12 k-points, with a search for the band edges over many further k-points): 59 s on 16 vCPUs (AMD EPYC).", "Together these used 49 vCPU-minutes."]}}